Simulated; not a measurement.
{"step": "acac* → CH3C(CH)O* + CH3CO*", "abbreviations": {"acac": "acetylacetonate, C5H7O2"}, "face": "Ir(111)", "about": "Part of a network of reactions for the thermal atomic layer deposition of Ir on itself. The slab was cut from the crystal at rev-vdW-DF2's lattice (a = 3.859 Å), and is 11.1 Å thick, with its lowest 67% of atoms held. In rev-vdW-DF2's tests of this slab with Cl, CO and an adatom, a finer k-mesh than the energies' moved an energy of adsorption by up to 0.02 eV (1.0%), a wider cell (where the site was the same) by 0.05 eV (2.3%), and more held layers by 0.06 eV (2.9%), where the percentages are of those energies' mean size.", "method": "Plane-wave PAW DFT in our DFT code. rev-vdW-DF2 made the structures and vibrations, from starts that learned potentials proposed, and r²SCAN+rVV10, optB88-vdW and RPBE are single points on those structures. optB88-vdW is close kin to rev-vdW-DF2, so their agreement shows little, and RPBE has no dispersion, so it binds large fragments too weakly. A star marks what is adsorbed. Each fragment is alone in its cell on a clean face, where a film that grows is crowded and rough. Energies are electronic, with no zero-point energy unless they say so. The slab is Ir96, with its lowest 64 atoms held, in a cell of 1.03 nm² by 30 Å, with a dipole correction. Its k-mesh is 2×2 shifted for structures and 3×3 shifted for energies, which are extrapolated from a Gaussian smearing of 0.2 eV. Each energy had a search for lower electronic states. rev-vdW-DF2's also tested for a magnet, and the other methods have spin only where it found one. Wavenumbers are with the slab held still, so by the reduced mass the stretch of a bond to one of its atoms is too low, by up to about half where that atom is much the lighter. Reactants and products are each at their lowest found, and apart, from runs that aren't among those timed here. Atoms count as bonded within 1.22 times the sum of their covalent radii plus 0.1 Å, and hollows of different stacking aren't told apart.", "search": "The learned potential PET-MAD began 18 scans and 40 guesses with the bonds half made, and refined the lowest, which it also tried at 24 other places. Another learned potential climbed from 32 copies of the lowest tops. DFT tried 2 of the lowest paths, and a lower one may exist. Moves between sites and conformers are taken to be faster than the step. One calculator jumped between all these structures, which is the likely cause of any warning on its trajectory's energy.", "known_errors": ["Against 15 barriers of small molecules on Ru, Rh, Ir and NiAl, derived from measurements (three are those of functionals that match molecular beams, one of them RPBE), the mean absolute error was 0.41 eV (46% of the mean size) in rev-vdW-DF2, 0.50 (55%) in r²SCAN+rVV10, 0.35 (39%) in optB88-vdW and 0.16 (18%) in RPBE. On average rev-vdW-DF2 put the 7 from the gas 0.56 eV (77%) too low, the 5 splittings on the surface 0.29 eV (31%) too low and the 3 recombinations 0.28 eV (22%) too high. In rev-vdW-DF2, 29 differences between them of over 0.2 eV (0.87 on average) were 58% off, and 86% had the right sign. So rev-vdW-DF2 missed our pass mark (0.2 eV and 25%, with differences under 50% off and 85% right in sign). RPBE met it. Trends between faces are barely tested. No measured case had a halogen, a precursor or a large ligand, or was on Mo or a silicide.", "A random 162 steps were searched again on PET-MAD alone, about three times as hard and from another seed. In rev-vdW-DF2 its top was over 0.1 eV lower (about 14% of a typical barrier) in 24, and that much higher in 11. Only 10 of the lower ones were converged saddles that lead to the products, and those were at most 0.5 eV lower.", "As a test of the program alone, VASP made r²SCAN+rVV10 single points on the same structures for 1099 steps of smaller fragments without spin. Its barriers differed from our DFT code's by a mean 0.004 eV (0.6% of their mean size), and by at most 0.03."], "outcome": "The top is a saddle that was converged on DFT's forces, with a negative curvature along its mode. DFT relaxations from its two sides gave the structures before and after it. Those could stop at 0.05 eV/Å, so either may be a shelf and no true minimum.", "top_above_the_reactants_eV": {"rev-vdW-DF2": 0.39, "r²SCAN+rVV10": 0.41, "optB88-vdW": 0.37, "RPBE": 0.36, "range": "0.05 eV, 13% of their mean size (0.04 eV without RPBE)"}, "reaction_energy_eV": {"rev-vdW-DF2": -0.71, "r²SCAN+rVV10": -0.8, "optB88-vdW": -0.7, "RPBE": -0.94, "range": "0.24 eV, 30% of their mean size (0.10 eV without RPBE)", "signs": "agree"}, "rates": {"about": "By transition-state theory, at kT/h over the highest in free energy of the top and the two sides, with no tunnelling, diffusion or count of equivalent paths. Where two fragments meet, a constant is per site, and is to be multiplied by both coverages. The adsorbate's atoms vibrate harmonically on a rigid slab, with imaginary modes and those under 50 cm⁻¹ raised to that, which understates the entropy of what is loosely bound.", "°C": [200, 300, 400], "forward": {"rev-vdW-DF2_zero_point_change_to_the_top_eV": -0.04, "rev-vdW-DF2_prefactor_over_the_top_at_300_°C_per_s": "7.1e+12", "log10_rate_constant_per_s": {"rev-vdW-DF2": [9.1, 9.8, 10.3], "r²SCAN+rVV10": [9.0, 9.7, 10.2], "optB88-vdW": [9.3, 10.0, 10.4], "RPBE": [9.5, 10.1, 10.5], "range": [0.5, 0.4, 0.3], "range_without_RPBE": [0.3, 0.3, 0.2]}}, "backward": {"rev-vdW-DF2_zero_point_change_to_the_top_eV": -0.01, "rev-vdW-DF2_prefactor_over_the_top_at_300_°C_per_s": "4.9e+11", "log10_rate_constant_per_s": {"rev-vdW-DF2": [0.0, 2.1, 3.5], "r²SCAN+rVV10": [-1.1, 1.2, 2.7], "optB88-vdW": [0.4, 2.3, 3.7], "RPBE": [-2.1, 0.3, 2.0], "range": [2.5, 2.0, 1.7], "range_without_RPBE": [1.5, 1.1, 1.0]}}}, "in_rev-vdW-DF2": {"apart": {"acac*": "O to 1 Ir (×2); C to 1 Ir (×2)", "CH3CO*": "C to 1 Ir; O to 1 Ir", "CH3C(CH)O*": "C to 2 Ir; O to 1 Ir"}, "along_the_path": {"before": {"eV_against_the_top_on_the_structures_mesh": -0.38, "parting_C5–C7_Å": 1.56, "bonded": "C to 1 Ir (×2); O to 1 Ir (×2)"}, "top": {"eV_against_the_top_on_the_structures_mesh": 0.0, "parting_C5–C7_Å": 2.1, "bonded": "C to 1 Ir (×2); O to 1 Ir (×2)"}, "after": {"eV_against_the_top_on_the_structures_mesh": -1.01, "parting_C5–C7_Å": 3.75, "bonded": "C to 1 Ir; O to 1 Ir (×2); C to 2 Ir"}}, "at_the_top": {"bonds_to_the_slab_Å": {"C5–Ir(s)": [2.06], "O6–Ir(s)": [2.08], "C7–Ir(s)": [2.03], "O14–Ir(s)": [2.05]}, "own_bonds_Å": {"C1–C5": 1.51, "C5–O6": 1.31, "C7–C9": 1.41, "C9–C10": 1.5, "C9–O14": 1.29}, "bader_charge_e": -0.65, "bader_charges_e": {"C1": 0.03, "C5": 0.59, "O6": -1.01, "C7": -0.18, "C9": 0.71, "C10": 0.02, "O14": -1.04}, "work_function_eV": {"clean": 5.75, "with_it": 4.69}, "d_band_centre_of_the_bonded_atoms_when_clean_eV": -2.13, "largest_move_of_a_slab_atom_Å": 0.14, "wavenumbers_cm-1": "380i 81 106 133 151 166 198 222 259 269 321 336 373 415 552 587 594 676 855 917 924 972 981 996 1067 1112 1232 1322 1332 1345 1362 1409 1414 1423 1433 2927 2943 2989 3007 3031 3043 3047", "structure_Å": "C1 0.00 0.00 3.21; H2 -0.49 0.33 4.14; H3 0.16 -1.08 3.22; H4 0.98 0.49 3.14; C5 -0.81 0.42 2.01; O6 -1.23 1.66 2.03; C7 -2.71 -0.46 2.08; H8 -3.17 0.30 2.71; C9 -2.38 -1.67 2.71; C10 -2.63 -1.89 4.18; H11 -3.59 -2.41 4.30; H12 -2.68 -0.94 4.72; H13 -1.85 -2.53 4.61; O14 -1.83 -2.66 2.10; Ir(s) -0.33 -0.25 0.13; Ir(s) -1.70 2.11 0.06; Ir(s) -3.10 -0.31 0.09; Ir(s) -1.70 -2.68 0.05"}}, "run_times": ["a search for a fragment's poses with the learned potential PET-MAD (110 atoms): 351 s on 16 vCPUs (AMD EPYC).", "a search for a step's saddles with the learned potential PET-MAD (110 atoms): 570 s on 16 vCPUs (AMD EPYC).", "rev-vdW-DF2 search for a saddle and its ends in our DFT code, with the learned potential PET-MAD choosing the steps (110 atoms): 969 s on 16 vCPUs (AMD EPYC).", "rev-vdW-DF2 relaxation of a slab in our DFT code (96 atoms): 58 s on 16 vCPUs (AMD EPYC).", "rev-vdW-DF2 single point on a slab in our DFT code, with a search for lower electronic states, 3 runs (96 to 110 atoms): 37 to 471 s each on 16 vCPUs (AMD EPYC).", "r²SCAN+rVV10 single point on a slab in our DFT code, with a search for lower electronic states, 2 runs (96 to 110 atoms): 239 to 276 s each on 16 vCPUs (AMD EPYC).", "optB88-vdW single point on a slab in our DFT code, with a search for lower electronic states, 2 runs (96 to 110 atoms): 70 to 88 s each on 16 vCPUs (AMD EPYC).", "RPBE single point on a slab in our DFT code, with a search for lower electronic states, 2 runs (96 to 110 atoms): 52 to 83 s each on 16 vCPUs (AMD EPYC).", "searches for saddles and their ends with a learned potential, and not DFT (110 atoms): 24 s on one shared H100.", "rev-vdW-DF2 force constants of an adsorbate by finite differences in our DFT code, 3 runs (110 atoms): 725 to 754 s each on 16 vCPUs (AMD EPYC)."]}